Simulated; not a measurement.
{"formula": "BiRuO4", "space_group": "C2/c", "property": "refractive index and optical absorption", "method": {"name": "r²SCAN by independent particles, moved to HSE06's gap, without excitons, local fields, phonons or spin–orbit coupling", "program": "dft", "known_error": "We have no test on magnets, and in our tests on 54 other crystals with direct gaps over 1.2 eV, it missed the refractive index measured below the gap by 3% on average."}, "notes": ["Spin–orbit coupling, which is left out, may change the gap and this spectrum.", "The onsets share the error of HSE06's gap. In our one test on a magnet of a 4d or 5d metal HSE06's gap was about 2 eV wider than the measured one, and in 44 magnetic insulators of 3d metals it missed by 0.7 eV on average.", "Coordinates of k are in the reciprocal axes of the conventional cell.", "The remaining notes are on the crystal's structure and ground state.", "The magnetic orders were compared without spin–orbit coupling, which is strong on Ru, and can change which is lowest.", "r²SCAN can choose the wrong magnetic order, or give one to a crystal that really has none."], "caution": "Some of these results are doubtful; see the notes after them.", "structure": {"cell": {"a": 11.837, "b": 4.838, "c": 5.386, "beta": 105.18}, "sites": [["Bi", "4e", 0, 0.2546, 0.25], ["Ru", "4c", 0.25, 0.25, 0], ["O", "8f", 0.0964, 0.4055, 0.9605], ["O", "8f", 0.1914, 0.0446, 0.6802]], "relaxed_in": "r²SCAN", "starting_structure": "a calculated one from the Open Quantum Materials Database"}, "values": {"refractive_index_at_long_wavelengths": 3.3, "electronic_permittivity": 10.9, "refractive_index_at_589_nm": 4.3, "refractive_index_at_589_nm_by_polarisation": {"nearly perpendicular to the bc plane": 3.6, "along b": 4.21, "at 5° from c": 4.99}, "birefringence_at_long_wavelengths": 0.54, "birefringence_at_589_nm": 1.393, "abbe_number": null, "onset_of_direct_absorption_at_1_per_μm_eV": 1.56, "onset_above_band_gap_eV": 0.36, "onset_of_direct_absorption_at_10_per_μm_eV": 1.81, "direct_absorption_at_589_nm_per_μm": 40, "efficiency_of_an_ideal_solar_cell_0.5_μm_thick_by_direct_absorption_percent": 21.9}, "ground_state": {"method": "r²SCAN", "program": "dft", "energy_above_hull_meV_per_atom": 0, "magnetic_order": "antiferromagnetic"}, "notes_on_the_results": {"notes": ["Every transition is moved up by 0.99 eV, which makes the least direct gap 1.56 eV, as in HSE06. The band gap in HSE06 is 1.20 eV, and without phonons nothing is absorbed between the two.", "The transition across r²SCAN's least direct gap, at the zone-boundary point k = (0.5, 0.5, 0), is weak: its Kane energy 2|p|²/m is 0.33 eV, as a mean over polarisations. No transition at that point up to 3.0 eV higher has a mean Kane energy of 1 eV.", "Some polarisation reaches 1 per μm at 1.56 eV, and at 1.73 eV all of them do, a spread of 0.17 eV. The first polarisation lies along a and the last nearly perpendicular to the ab plane, 83° apart.", "Up to 9 eV, the mean ε₂, smoothed, has peaks of 15 at 2.2 eV, 8.6 at 3.9 eV and 8.3 at 6.4 eV.", "Light of 589 nm lies above the direct gap, so the index there is the real part of a complex one, which we haven't tested and which can change fast with the wavelength. The mean index doesn't rise from 656 nm to 486, where it is 4.46 and 2.93, so it has no Abbe number.", "Sunlight (AM1.5G) offers 40.2 mA/cm² above the band gap of 1.20 eV, of which a film 500 nm thick on a mirror, with no reflection at its front, absorbs 26.7 by direct transitions. With only the radiative loss of a perfect absorber with that gap, a film's efficiency would be 21.9%. With so indirect a gap a real film also absorbs with a phonon's help, as silicon does, and could be far more efficient. That is as uncertain as the absorption near the edge.", "The shift exceeds the gap that it corrects, so the strength of the absorption near the edge is uncertain. Where that absorption is strong, the index is uncertain too, even at long wavelengths. In a magnet one shift for all transitions is crude, and those within an ion's own shell, which colour many such crystals, are missing. With Bi, spin–orbit coupling could lower the edge by anything from almost nothing to about 1.2 eV, depending on which states form it. If p, d or f levels of Bi form a band edge, spin–orbit coupling mixes them, which can brighten a weak or forbidden transition, though not one that parity forbids, and can shrink the spread between polarisations.", "HSE06 can hold up moments and open a false gap in a compound of a 4d or 5d metal that is really a metal, as many ruthenates and molybdates are.", "The remaining notes are on the crystal's structure and ground state.", "Without a U, the gap in r²SCAN of a compound with moments on an open d shell can be several times too narrow."]}, "run_times": {"this_property": ["HSE06 single point with band energies (12 atoms, 48 k-points, bands at 5 k-points, spin-polarised): 42 s on 16 vCPUs (AMD EPYC).", "r²SCAN single point with independent-particle optics, 2 runs (12 atoms, 280 k-points, spin-polarised): 41 s (1 k-point for the optics, 26 empty bands) and 5.4 min (44 empty bands) on 16 vCPUs (AMD EPYC).", "Together these used 1.8 vCPU-hours."]}}